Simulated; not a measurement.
{"material": "amorphous Al₇₃La₁₇Hf₁₀ oxynitride with 29% N", "family": "amorphous high-κ oxides", "design": {"base": "Al", "second": "Hf", "second_percent": 10, "third": "La", "third_percent": 17, "fourth": null, "fourth_percent": 0, "nitrogen": 29}, "nominal_atomic_percent": {"Al": 31.01, "Hf": 4.25, "La": 7.22, "N": 16.68, "O": 40.83}, "method": "One cell of this glass, which learned potentials quenched from the melt and DFT then relaxed. One cell's values scatter about the glass's. Springs kept the hot anions from pairing. So fast a quench leaves more disorder than a real glass has, and the composition may really crystallise or unmix. VASP then calculated the cells in r²SCAN+rVV10 at one k-point, without spin. A cell counts as relaxed if no force is over 0.15 eV/Å. A learned potential proposes how the ions follow a strain or a field, and directions in which it slides are pinned. That can leave one cell's modulus a fifth too high. The moduli are Voigt's averages, an upper bound. Neighbours are counted within 1.32 times the cation's usual distance to its three nearest anions, and their means are over the cations. The mean bond length averages each kind of bond's median. The formation energy is from the elements' crystals and molecules, whose runs had their own cutoff and k-meshes, with no correction. The electrons' responses are plain r²SCAN's. The spectrum is of independent electrons on a finer mesh, with the empty bands raised by HSE06's shift. Tauc's line is fitted where α is 30,000 to 200,000 per cm, and no gap is given where it ends well below the cells' lowest transitions. The index is at 633 nm, from ε∞ in a finite field, with that spectrum's dispersion.", "check_against_measurements": {"summary": "Against measurements on dense films and bulk glasses of oxides and oxynitrides, this method's mean error, and its root-mean-square error in a change, were: density 1% low and 5% (45 cases); Young's modulus 18% low and 21% (29 cases); index 1% high and 3% (34 cases); dielectric constant κ 3% low and 37% (76 cases); Tauc gap 13% low and 23% (31 cases, and 1 with no value). Over amorphous materials of all sorts, they were 1% high and 2% for 50 bond lengths, and 1% high and 13% for 53 coordination numbers. No formation energy or thermal conductivity was compared.", "properties": {"density": {"bar": "met", "least_change_taken_as_resolved": "12%"}, "Young's modulus": {"bar": "missed, with an error in a change of 21% (23% among films), against a bar of 11% and 64% for predicting no change", "least_change_taken_as_resolved": "26%"}, "refractive index": {"bar": "missed, with an error in a change of 4.1% among films, against a bar of 3.5% and 19% for predicting no change", "least_change_taken_as_resolved": "7%"}, "dielectric constant κ": {"bar": "missed, with an error in a change of 37% (45% among films), against a bar of 15% and 90% for predicting no change", "least_change_taken_as_resolved": "57%"}, "Tauc gap": {"bar": "missed, with an error in a change of 23%, against a bar of 9% and 39% for predicting no change", "least_change_taken_as_resolved": "26%"}, "mean bond length": {"bar": "missed, with an error in a change of 2.7% among films, against a bar of 2% and 22% for predicting no change", "least_change_taken_as_resolved": "4%"}, "mean coordination number": {"bar": "missed, with an error in a change of 13% (15% among films), against a bar of 10% and 69% for predicting no change", "least_change_taken_as_resolved": "17%"}}}, "atoms_in_the_cell": {"Al": 31, "Hf": 4, "La": 8, "N": 17, "O": 41}, "density_g_per_cm3": 4.496, "youngs_modulus_gpa": 128.56, "mean_coordination": 4.721, "mean_bond_length_angstrom": 2.03, "formation_energy_ev_per_atom": -2.755, "static_dielectric_constant": 11.982, "refractive_index": 1.937, "tauc_gap_ev": 4.413, "bulk_modulus_gpa": 107.04, "shear_modulus_gpa": 49.453, "electronic_dielectric_constant": 3.635, "hse06_gap_between_levels_at_gamma_ev": 3.913, "failures": [], "structure_from_the_learned_potential": {"cubic_cell_side_angstrom": 10.933, "positions_angstrom": {"Al": [[4.791, 5.7, 10.142], [6.764, 7.715, 3.736], [3.398, 9.679, 6.919], [9.736, 4.635, 4.815], [5.566, 8.348, 8.844], [2.721, 0.964, 4.756], [5.858, 5.889, 7.778], [2.934, 5.612, 6.444], [1.373, 8.35, 1.384], [0.359, 9.758, 3.491], [0.043, 3.199, 10.448], [4.939, 1.395, 2.478], [7.064, 10.7, 10.254], [7.488, 3.774, 6.149], [5.095, 6.266, 2.286], [9.974, 10.015, 0.194], [1.85, 5.423, 0.287], [4.355, 9.841, 0.33], [10.748, 5.878, 6.779], [10.189, 2.537, 7.666], [7.864, 0.976, 7.362], [4.451, 1.526, 10.388], [1.394, 8.38, 6.093], [1.454, 3.23, 6.604], [9.514, 4.569, 1.791], [7.204, 3.303, 3.46], [8.293, 6.901, 7.045], [2.804, 3.549, 9.29], [3.651, 3.905, 1.437], [6.543, 9.496, 6.259], [4.875, 4.949, 4.601]], "Hf": [[9.964, 7.342, 3.981], [1.768, 5.903, 3.492], [1.73, 0.31, 8.851], [10.349, 6.614, 10.04]], "La": [[9.914, 9.411, 8.076], [5.033, 2.023, 6.634], [10.466, 1.609, 4.657], [1.788, 0.787, 1.12], [7.572, 10.541, 2.956], [7.447, 3.355, 9.957], [7.538, 7.619, 0.622], [3.803, 9.083, 3.401]], "N": [[9.581, 8.428, 10.348], [1.003, 7.857, 3.126], [3.934, 2.165, 1.159], [1.395, 6.529, 6.101], [3.389, 4.713, 10.62], [10.697, 3.971, 6.461], [9.343, 6.265, 5.549], [9.887, 6.794, 8.092], [5.88, 9.26, 10.368], [0.17, 10.928, 9.992], [7.244, 2.657, 7.579], [1.64, 9.515, 7.629], [8.578, 3.24, 4.714], [10.543, 5.304, 3.257], [8.376, 8.046, 2.994], [1.703, 0.036, 3.611], [3.358, 0.054, 10.179]], "O": [[4.089, 2.418, 8.887], [9.108, 5.597, 0.294], [1.211, 7.056, 0.215], [7.829, 4.244, 2.149], [5.932, 6.222, 4.005], [5.868, 4.742, 9.125], [6.639, 1.777, 2.813], [0.653, 4.832, 10.07], [5.763, 7.991, 2.261], [6.742, 0.303, 6.184], [9.552, 1.085, 6.83], [8.281, 10.531, 0.66], [0.212, 9.738, 1.539], [6.902, 7.286, 8.325], [3.077, 8.65, 5.54], [5.111, 9.293, 7.39], [8.05, 8.643, 6.528], [4.299, 1.326, 4.119], [5.033, 10.645, 1.852], [10.876, 8.954, 5.182], [6.101, 9.098, 4.612], [1.639, 2.455, 10.161], [9.696, 2.947, 9.272], [6.019, 3.623, 4.984], [4.695, 5.657, 6.446], [3.073, 4.899, 4.783], [4.75, 4.496, 2.699], [2.916, 9.147, 1.156], [9.746, 10.781, 3.542], [7.302, 5.379, 6.843], [3.345, 0.431, 6.405], [5.706, 6.039, 0.627], [6.23, 1.338, 10.381], [2.013, 4.626, 1.88], [3.426, 6.786, 2.677], [1.812, 2.42, 5.13], [2.569, 4.215, 7.571], [10.337, 3.127, 1.127], [4.494, 6.929, 8.908], [0.97, 1.927, 7.689], [7.951, 10.796, 8.725]]}}, "structure_relaxed_by_dft": {"cubic_cell_side_angstrom": 10.951, "positions_angstrom": {"Al": [[4.798, 5.708, 10.168], [6.766, 7.734, 3.753], [3.406, 9.695, 6.939], [9.757, 4.64, 4.817], [5.582, 8.354, 8.858], [2.735, 0.962, 4.76], [5.872, 5.896, 7.794], [2.945, 5.627, 6.454], [1.366, 8.367, 1.391], [0.359, 9.767, 3.503], [0.045, 3.206, 10.453], [4.943, 1.393, 2.473], [7.07, 10.715, 10.265], [7.502, 3.782, 6.159], [5.091, 6.289, 2.307], [9.994, 10.029, 0.186], [1.847, 5.438, 0.296], [4.356, 9.849, 0.325], [10.773, 5.878, 6.781], [10.225, 2.54, 7.663], [7.885, 0.976, 7.378], [4.444, 1.532, 10.4], [1.401, 8.387, 6.102], [1.469, 3.24, 6.602], [9.529, 4.579, 1.791], [7.219, 3.302, 3.465], [8.308, 6.906, 7.054], [2.795, 3.566, 9.302], [3.646, 3.918, 1.454], [6.552, 9.516, 6.269], [4.884, 4.953, 4.608]], "Hf": [[9.97, 7.36, 4.0], [1.764, 5.932, 3.535], [1.738, 0.317, 8.86], [10.376, 6.631, 10.054]], "La": [[9.944, 9.426, 8.067], [5.042, 2.028, 6.653], [10.501, 1.612, 4.66], [1.772, 0.775, 1.122], [7.579, 10.562, 2.942], [7.466, 3.343, 9.961], [7.551, 7.634, 0.629], [3.82, 9.11, 3.409]], "N": [[9.592, 8.436, 10.364], [0.986, 7.886, 3.136], [3.934, 2.174, 1.155], [1.398, 6.533, 6.067], [3.39, 4.717, 10.643], [10.727, 3.97, 6.454], [9.364, 6.265, 5.57], [9.923, 6.81, 8.1], [5.892, 9.273, 10.384], [0.171, 10.948, 10.003], [7.259, 2.66, 7.59], [1.638, 9.536, 7.639], [8.596, 3.246, 4.726], [10.559, 5.322, 3.259], [8.386, 8.057, 3.001], [1.708, 0.034, 3.612], [3.359, 0.051, 10.197]], "O": [[4.074, 2.423, 8.895], [9.124, 5.631, 0.302], [1.208, 7.07, 0.228], [7.852, 4.232, 2.149], [5.934, 6.24, 4.019], [5.888, 4.756, 9.157], [6.642, 1.779, 2.812], [0.657, 4.842, 10.093], [5.768, 8.015, 2.282], [6.752, 0.303, 6.213], [9.576, 1.076, 6.85], [8.296, 10.537, 0.65], [0.204, 9.759, 1.539], [6.921, 7.294, 8.337], [3.084, 8.664, 5.558], [5.121, 9.3, 7.399], [8.055, 8.648, 6.532], [4.311, 1.301, 4.114], [5.037, 10.666, 1.843], [10.891, 8.963, 5.214], [6.109, 9.128, 4.619], [1.635, 2.458, 10.162], [9.724, 2.958, 9.268], [6.037, 3.629, 4.987], [4.709, 5.651, 6.465], [3.082, 4.893, 4.803], [4.752, 4.513, 2.71], [2.918, 9.157, 1.165], [9.765, 10.799, 3.56], [7.316, 5.382, 6.857], [3.365, 0.425, 6.408], [5.692, 6.074, 0.644], [6.226, 1.33, 10.39], [2.026, 4.666, 1.9], [3.431, 6.811, 2.739], [1.834, 2.414, 5.137], [2.559, 4.24, 7.589], [10.36, 3.143, 1.114], [4.511, 6.932, 8.924], [0.987, 1.932, 7.688], [7.968, 10.815, 8.745]]}}, "run_times": ["melt and quench on the learned potential PET-MAD-S 1.6 (with VASP's single points, to correct its pressure), 6 runs (99 to 104 atoms): 6,847 to 7,886 s each on 4 vCPUs (AMD EPYC).", "r²SCAN+rVV10 relaxation in VASP, 6 runs (99 to 104 atoms): 248 to 742 s each on 16 vCPUs (AMD EPYC, Intel Xeon).", "r²SCAN response to a field in VASP, 4 runs (101 to 104 atoms): 1,493 to 2,293 s each on 16 vCPUs (AMD EPYC).", "r²SCAN+rVV10 force constants in VASP, 4 runs (101 to 104 atoms): 491 to 892 s each on 16 vCPUs (AMD EPYC, Intel Xeon).", "r²SCAN+rVV10 elastic constants in VASP, 6 runs (99 to 104 atoms): 1,056 to 2,303 s each on 16 vCPUs (AMD EPYC, Intel Xeon).", "HSE06 levels in VASP, 4 runs (101 to 104 atoms): 118 to 301 s each on 16 vCPUs (AMD EPYC, Intel Xeon).", "r²SCAN optical spectrum in VASP, 4 runs (101 to 104 atoms): 416 to 741 s each on 16 vCPUs (AMD EPYC, Intel Xeon)."]}